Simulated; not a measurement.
{"formula": "Sr5O(AsO4)3", "space_group": "P6_3/m", "property": "band gap", "method": {"name": "HSE06, without phonons or spin–orbit coupling", "program": "dft", "known_error": "We have no test on such magnets, and in our tests on 44 magnetic insulators of 3d metals HSE06 missed the measured gap by 0.7 eV on average."}, "notes": ["The remaining notes are on the crystal's structure and ground state.", "r²SCAN can choose the wrong magnetic order, or give one to a crystal that really has none."], "values": {"band_gap_eV": 3.57, "gap_type": "direct", "valence_top_at": "A", "conduction_bottom_at": "A", "least_direct_gap_eV": 3.57}, "structure": {"cell": {"a": 10.063, "c": 7.419}, "sites": [["Sr", "4f", "1/3", "2/3", 0.001], ["Sr", "6h", 0.0101, 0.2562, 0.25], ["As", "6h", 0.4, 0.3672, 0.25], ["O", "2a", 0, 0, 0.25], ["O", "6h", 0.1595, 0.6746, 0.25], ["O", "6h", 0.5327, 0.1272, 0.25], ["O", "12i", 0.0934, 0.3454, 0.5668]], "relaxed_in": "r²SCAN", "starting_structure": "a calculated one from the Alexandria database"}, "ground_state": {"method": "r²SCAN", "program": "dft", "energy_above_hull_meV_per_atom": 21, "band_gap_eV": 1.93, "magnetic_order": "antiferromagnetic"}, "run_times": {"this_property": ["HSE06 single point with band energies (42 atoms, 12 k-points, bands at 4 k-points, spin-polarised): 2.0 min on 32 vCPUs (Intel Xeon)."]}}